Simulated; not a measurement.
{"formula": "Ti2WC3", "space_group": "C2/m", "property": "relaxed structure and formation energy", "method": {"name": "r²SCAN", "program": "our DFT code", "known_error": "On alloys and other crystals with few anions or none in our tests, it missed measured formation enthalpies by 0.05 eV per atom and volumes by 1.5% on average. Its competing phases and elements may have used any of our builds. Put on one zero, their energies agreed within 0.13 meV per atom in nine of ten, but about one magnetic run in fifty ended in another state."}, "notes": ["A learned potential took the relaxation's first steps, and DFT finished it. No distortion of lower symmetry was looked for, except any that an order of spins or orbitals brings, so the crystal may be unstable against one.", "The values with spin–orbit coupling rest on a further run, with no atom moved. All the others leave it out. In our tests on six compounds, our DFT code and VASP differed by 0.01 eV per atom on average in the coupling's effect on the formation energy.", "The hull is built from a list of measured and predicted phases of these elements, in the same method. Most of those were relaxed by a learned potential and then loosely by DFT, which in a few left the potential's cell as it was.", "In our tests the cohesive energies of 22 transition metals missed by 0.4 eV per atom on average, and a compound carries its elements' errors in proportion.", "The states at the Fermi level are averaged over about 0.1 eV.", "A label such as Ti1 counts that element's sites, in the structure's order.", "The formation energy is relative to ω-Ti (lower in r²SCAN than its usual form), bcc W and graphite."], "structure": {"cell": {"a": 5.295, "b": 9.168, "c": 5.313, "beta": 109.39}, "sites": [["Ti", "2a", 0, 0, 0], ["Ti", "2d", 0, 0.5, 0.5], ["Ti", "4g", 0, 0.3354, 0], ["W", "4h", 0, 0.1665, 0.5], ["C", "4i", 0.2506, 0, 0.7474], ["C", "8j", 0.2492, 0.3339, 0.7501]], "relaxed_in": "r²SCAN", "before_relaxation": {"source": "a calculated one, made by putting other elements into a structure from the Materials Project or the Crystallography Open Database and relaxing it with the learned potential PET-OMat", "space_group": "C2/m", "cell": {"a": 5.319, "b": 9.211, "c": 5.32, "beta": 109.55}, "sites": [["Ti", "2a", 0, 0, 0], ["Ti", "2d", 0, 0.5, 0.5], ["Ti", "4g", 0, 0.3349, 0], ["W", "4h", 0, 0.1669, 0.5], ["C", "4i", 0.2511, 0, 0.7487], ["C", "8j", 0.2492, 0.3341, 0.7498]]}}, "values": {"formation_energy_eV_per_atom": -0.702, "energy_above_hull_meV_per_atom": 41, "cohesive_energy_eV_per_atom": 7.4, "band_gap_eV": 0.0, "states_at_fermi_level_per_eV_per_atom": 0.3, "unenhanced_sommerfeld_coefficient_mJ_per_K2_per_mol_of_atoms": 0.71, "density_g_per_cm3": 8.62, "volume_Å3_per_atom": 10.14, "magnetic_order": "none", "formation_energy_with_spin_orbit_eV_per_atom": -0.692, "band_gap_with_spin_orbit_eV": 0.0, "states_at_fermi_level_with_spin_orbit_per_eV_per_atom": 0.3, "dimensions_of_bonding": 3, "is_polar": false, "nearest_neighbours_Å": {"Ti–C": 2.15, "W–C": 2.16}, "neighbours": {"Ti1": "6 C (4 at 2.16 and 2 at 2.18 Å), 8 Ti (4 at 3.05, 2 at 3.07 and 2 at 3.08 Å) and 4 W at 3.06 Å [TiC₆ octahedron]", "Ti2": "6 C (2 at 2.15 and 4 at 2.16 Å), 6 Ti (4 at 3.06 and 2 at 3.07 Å) and 6 W at 3.06 Å [TiC₆ octahedron]", "Ti3": "6 C (4 at 2.16 and 2 at 2.18 Å), 8 Ti at 3.02 to 3.08 Å and 4 W (2 at 3.07 and 2 at 3.08 Å) [TiC₆ octahedron]", "W": "6 C (2 at 2.16 and 4 at 2.17 Å), 3 W (1 at 3.05 and 2 at 3.06 Å) and 9 Ti (5 at 3.06, 2 at 3.07 and 2 at 3.08 Å) [WC₆ octahedron]", "C1": "4 Ti (1 at 2.15, 2 at 2.16 and 1 at 2.18 Å) and 2 W at 2.16 Å", "C2": "4 Ti (3 at 2.16 and 1 at 2.18 Å) and 2 W at 2.17 Å"}, "lowest_mixture_of_other_formulas": [{"formula": "Ti5WC6", "space_group": "C2/m", "share_of_atoms": 0.5, "formation_energy_eV_per_atom": -0.87, "structure_is_from": "Alexandria"}, {"formula": "TiWC2", "space_group": "P6_3/mmc", "share_of_atoms": 0.5, "formation_energy_eV_per_atom": -0.61, "structure_is_from": "our own calculations"}], "energy_above_that_mixture_meV_per_atom": 38}, "notes_on_the_results": {"notes": ["Through their 6 C, Ti1 and Ti3 each share edges with 8 Ti and 4 W, and corners with 2 Ti (Ti–C–Ti 179 to 180°) and 4 W. Through its 6 C, Ti2 shares edges with 6 Ti and 6 W, and corners with 6 Ti (Ti–C–Ti 179 to 180°). Through its 6 C, W shares edges with 9 Ti and 3 W, and corners with 6 Ti.", "The crystal lies 41 meV per atom above another structure of this formula, one from our own calculations in space group P6_3/mmc. That structure has a formation energy of −0.743 eV per atom and 10.1 Å³ per atom, and is listed with 12 atoms in its primitive cell. On its own mesh of k-points, that structure's gap is zero in r²SCAN.", "No lower state came from starting with parallel or opposed spins."]}, "run_times": {"relaxation_and_ground_state": ["The learned potential PET-MAD, first guess at the structure, which DFT may not use (12 atoms): 14 s on 4 vCPUs (AMD EPYC).", "Our DFT code, r²SCAN single point, 9 runs: from 6 s (12 atoms, 294 k-points, light settings) to 57 s (24 atoms, 147 k-points, spin-polarised, light settings) on 4 vCPUs, summing to 2.6 min.", "Our DFT code, r²SCAN single point, 4 runs: from 6 s (12 atoms, 256 k-points, spin-polarised, light settings) to 18 s (24 atoms, 128 k-points, spin-polarised, light settings) on 16 vCPUs, summing to 41 s.", "Our DFT code, r²SCAN relaxation (12 atoms, 288 k-points, 5 steps): 23 s on 4 vCPUs (Intel Xeon Platinum 8488C).", "Our DFT code, r²SCAN single point with band energies (12 atoms, 448 k-points, bands at 498 k-points): 4 s on one H100 GPU.", "Our DFT code, r²SCAN single point with density of states (12 atoms, 180 k-points, 1,440-point k-mesh for the density of states): 11 s on 4 vCPUs (AMD EPYC 9R45).", "Our DFT code, r²SCAN+SOC single point with density of states (12 atoms, 180 k-points, 1,440-point k-mesh for the density of states): 22 s on 16 vCPUs (AMD EPYC).", "Together these used 31 vCPU-minutes and 4 s of an H100."]}}